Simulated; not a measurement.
{"formula": "Rb3PaF8", "space_group": "I4/mmm", "property": "relaxed structure and formation energy", "method": {"name": "r²SCAN", "program": "dft", "known_error": "On compounds of Pa to Cm in our tests, with or without rVV10, it missed over 50 measured formation enthalpies by 0.07 to 0.08 eV per atom and 147 volumes by 2.2% on average. Its competing phases and elements may have used any of our builds. Put on one zero, their energies agreed within 0.13 meV per atom in nine of ten, but about one magnetic run in fifty ended in another state."}, "notes": ["A learned potential took the relaxation's first steps, and DFT finished it. No distortion of lower symmetry was looked for, except any that an order of spins or orbitals brings, so the crystal may be unstable against one.", "The values with spin–orbit coupling rest on a further run, with no atom moved. All the others leave it out. With Pa to Cm we haven't tested the coupling's effect on the formation energy against measurement, and it can differ much between functionals and between programs.", "The hull is built from a list of measured and predicted phases of these elements, in the same method. Most of those were relaxed by a learned potential and then loosely by DFT, which in a few left the potential's cell as it was.", "In our tests the cohesive energies of Th to Cm missed by up to 1 eV per atom.", "A label such as Rb1 counts that element's sites, in the structure's order.", "The formation energy is relative to bcc Rb, tetragonal Pa and F₂ molecules.", "Our list of phases has no other structure of this formula, so none was compared.", "Few compounds of Pa have been made, so a missing competing phase is likelier than usual.", "Protactinium has no stable isotope, so this crystal is radioactive.", "Where empty 5f levels set the gap, that in r²SCAN can be far narrower than a hybrid functional's, and we haven't tested it against measurement.", "With spin–orbit coupling a gap in r²SCAN is usually too narrow, so it needn't be nearer the real one than the gap without."], "structure": {"cell": {"a": 6.176, "c": 12.193}, "sites": [["Rb", "2a", 0, 0, 0], ["Rb", "4d", 0, 0.5, 0.25], ["Pa", "2b", 0, 0, 0.5], ["F", "16m", 0.2071, 0.2071, 0.3949]], "relaxed_in": "r²SCAN", "before_relaxation": {"source": "a calculated one from the Alexandria database", "space_group": "I4/mmm", "cell": {"a": 6.254, "c": 12.364}, "sites": [["Rb", "2a", 0, 0, 0], ["Rb", "4d", 0, 0.5, 0.25], ["Pa", "2b", 0, 0, 0.5], ["F", "16m", 0.206, 0.206, 0.3955]]}}, "values": {"formation_energy_eV_per_atom": -3.644, "energy_above_hull_meV_per_atom": 0, "cohesive_energy_eV_per_atom": 4.95, "band_gap_eV": 5.09, "gap_is_direct": false, "least_direct_gap_eV": 5.1, "density_g_per_cm3": 4.57, "volume_Å3_per_atom": 19.38, "magnetic_order": "none", "formation_energy_with_spin_orbit_eV_per_atom": -3.654, "band_gap_with_spin_orbit_eV": 4.86, "least_direct_gap_with_spin_orbit_eV": 4.86, "dimensions_of_bonding": 3, "is_polar": false, "nearest_neighbours_Å": {"Pa–F": 2.22, "Rb–F": 2.83}, "neighbours": {"Rb1": "8 F at 2.86 Å [distorted RbF₈ cube]", "Rb2": "8 F at 2.83 Å [distorted RbF₈ cube]", "Pa": "8 F at 2.22 Å [PaF₈ cube]", "F": "1 Pa at 2.22 Å and 3 Rb (2 at 2.83 and 1 at 2.86 Å)"}, "lowest_mixture_of_other_formulas": [{"formula": "Rb2PaF7", "space_group": "C2/c", "share_of_atoms": 0.833, "formation_energy_eV_per_atom": -3.765, "structure_is_from": "the Materials Project"}, {"formula": "RbF", "space_group": "Fm-3m", "share_of_atoms": 0.167, "formation_energy_eV_per_atom": -2.87, "structure_is_from": "the Materials Project"}], "energy_above_that_mixture_meV_per_atom": -28}, "notes_on_the_results": {"notes": ["The relaxed crystal is itself among the listed phases, one built by analogy with a form of Na₃PaF₈.", "No moments survive from a start with parallel spins.", "The band gap is indirect, from the zone-boundary point k = (0, 0, 1) to Γ. The least direct gap lies at the zone-boundary point k = (0.5, 0, 0.5). Here k is in the reciprocal axes of the conventional cell."]}, "run_times": {"relaxation_and_ground_state": ["The learned potential PET-MAD, first guess at the structure, which DFT may not use (12 atoms): 9 s on 4 vCPUs (AMD EPYC).", "r²SCAN single point, 3 runs (12 atoms): from 12 s (36 k-points, spin-polarised) to 17 s (200 k-points) on 4 vCPUs (Intel Xeon), summing to 41 s.", "r²SCAN relaxation (12 atoms, 36 k-points, 5 steps): 15 s on 4 vCPUs (Intel Xeon).", "r²SCAN single point with band energies, 2 runs (12 atoms, 36 k-points): 17 s (bands at 40 k-points) and 26 s (bands at 49 k-points) on 4 vCPUs (Intel Xeon).", "r²SCAN+SOC single point with band energies, 2 runs (12 atoms, 32 k-points): 10 s (bands at 8 k-points) and 10 s (with a search for the band edges over many further k-points) on 16 vCPUs (Intel Xeon).", "Together these used 13 vCPU-minutes."]}}